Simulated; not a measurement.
{"formula": "RbAlSiO4", "space_group": "Pna2_1", "property": "dielectric response", "method": {"name": "r²SCAN perturbation theory, at 0 K", "program": "dft", "known_error": "In our tests against measurements, in r²SCAN, electronic permittivities of main-group and closed-shell compounds were typically 4% too high (65 crystals), and static ones under 20 were 4% off (85, mostly measured at room temperature)."}, "notes": ["The indices and the reflectance, at normal incidence, hold well below the gap and above the vibrations, and the polarisability is by Clausius and Mossotti's relation. A single permittivity is a mean over directions, and the single index and the reflectance follow from the mean electronic permittivity. The principal indices are listed lowest first, and the birefringence is their spread.", "Tensors have x along a and y in the plane of a and b, and a Born tensor is that of the atom at its site's listed position, with a row for each direction of the field. An element's sites are numbered in the structure's order.", "The listed frequencies are harmonic, at Γ and transverse, with each degenerate set given once. Stability away from Γ wasn't calculated.", "The static permittivity is for a cell that keeps its shape, so it leaves out any part from a piezoelectric strain.", "The remaining notes are on the crystal's structure and ground state.", "The gap in r²SCAN is typically 20 to 30% too narrow, by our tests."], "structure": {"cell": {"a": 8.756, "b": 9.209, "c": 5.324}, "sites": [["Rb", "4a", 0.0011, 0.2065, 0], ["Al", "4a", 0.1875, 0.5832, 0.0196], ["Si", "4a", 0.1934, 0.416, 0.52], ["O", "4a", 0.0097, 0.415, 0.5184], ["O", "4a", 0.2423, 0.9595, 0.743], ["O", "4a", 0.2429, 0.0337, 0.2237], ["O", "4a", 0.2476, 0.7564, 0.1024]], "relaxed_in": "r²SCAN", "starting_structure": "a calculated one from the Materials Project"}, "values": {"static_permittivity": 7.15, "electronic_permittivity": 2.39, "ionic_permittivity": 4.76, "refractive_index": 1.54, "principal_refractive_indices": [1.543, 1.543, 1.548], "birefringence": 0.005, "reflectance_below_the_gap": 0.046, "electronic_polarisability_Å3_per_formula_unit": 8.1, "static_permittivity_tensor": [[6.53, 0, 0], [0, 7.68, 0], [0, 0, 7.24]], "electronic_permittivity_tensor": [[2.38, 0, 0], [0, 2.38, 0], [0, 0, 2.39]], "born_charges_e": [{"site": "Rb", "mean": 1.23, "tensor": [[1.31, 0, 0], [0, 1.19, -0.05], [0, -0.05, 1.2]]}, {"site": "Al", "mean": 2.64, "tensor": [[2.56, 0.22, 0.05], [0.05, 2.67, 0.14], [0.01, -0.08, 2.71]]}, {"site": "Si", "mean": 3.02, "tensor": [[2.95, -0.25, 0.07], [-0.07, 3.04, -0.12], [0.02, 0.04, 3.08]]}, {"site": "O1", "mean": -1.74, "tensor": [[-2.66, 0.01, 0], [0.01, -1.22, 0.03], [0, 0, -1.33]]}, {"site": "O2", "mean": -1.71, "tensor": [[-1.37, -0.08, -0.12], [-0.06, -1.53, 0.44], [-0.14, 0.44, -2.23]]}, {"site": "O3", "mean": -1.71, "tensor": [[-1.37, 0.15, 0.01], [0.14, -1.65, -0.51], [0.01, -0.49, -2.1]]}, {"site": "O4", "mean": -1.75, "tensor": [[-1.41, -0.66, 0.03], [-0.49, -2.5, 0.07], [0.04, 0.09, -1.33]]}], "infrared_active_frequencies_cm-1": [49, 50, 51, 54, 72, 74, 77, 84, 89, 95, 103, 111, 128, 147, 166, 167, 176, 192, 214, 217, 226, 265, 265, 293, 326, 340, 363, 369, 379, 383, 386, 396, 435, 445, 447, 450, 471, 540, 549, 600, 609, 675, 677, 680, 685, 690, 707, 731, 944, 944, 945, 954, 965, 1005, 1015, 1031, 1032, 1062, 1120, 1131], "permittivity_that_each_adds": [0.0, 0.11, 0.69, 0.42, 0.0, 0.8, 0.05, 0.18, 0.42, 0.54, 0.01, 0.0, 0.11, 0.0, 0.0, 0.0, 0.0, 0.0, 0.0, 0.0, 0.07, 0.01, 0.02, 0.01, 0.0, 0.01, 0.0, 0.07, 0.02, 0.05, 0.05, 0.1, 0.1, 0.05, 0.0, 0.13, 0.08, 0.0, 0.03, 0.0, 0.11, 0.01, 0.0, 0.02, 0.03, 0.01, 0.0, 0.0, 0.16, 0.01, 0.0, 0.01, 0.09, 0.03, 0.0, 0.06, 0.05, 0.0, 0.04, 0.0], "other_optical_frequencies_cm-1": [29, 66, 78, 82, 93, 201, 249, 281, 303, 336, 358, 385, 434, 450, 620, 698, 758, 944, 983, 1067, 1103], "highest_polar_longitudinal_frequency_cm-1": 1170}, "measured": ["Measured: refractive index 1.526 (at 589 nm, along c).", "Measured: refractive index 1.53 (at 589 nm, in the basal plane)."], "ground_state": {"method": "r²SCAN", "program": "dft", "energy_above_hull_meV_per_atom": 0, "magnetic_order": "none"}, "notes_on_the_results": {"notes": ["Of the 4.76 that the ions add to the mean permittivity, 0.80 comes from the vibration at 74 cm⁻¹ (kinetic energy 42% Rb and 40% O), 0.69 from that at 51 cm⁻¹ (84% Rb and 11% O) and 0.54 from that at 95 cm⁻¹ (68% Rb and 19% O). The lowest vibration that adds 0.1 or more is at 50 cm⁻¹ (60% O, 15% Si, 14% Al and 11% Rb), and adds 0.11. The polar vibrations' mean frequency, weighted by what each adds and taken over inverse squares, is 79 cm⁻¹.", "The lowest optical vibration's kinetic energy is 59% O and 37% Rb, and the highest one's 76% O and 19% Si."]}, "run_times": {"this_property": ["r²SCAN DFPT Γ-point phonons, permittivity and Born charges with their ground state (28 atoms, 24 k-points, further k-points of its own for the field's response): 70 s on 16 vCPUs (AMD EPYC)."]}}